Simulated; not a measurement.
{"formula": "Ba2SbSe3", "space_group": "Immm", "property": "Mössbauer parameters", "of": {"nucleus": "121Sb"}, "method": {"name": "r²SCAN+rVV10", "program": "dft", "known_error": "In our tests its isomer shifts missed 16 measured ones by 0.5 mm/s on average, and its quadrupole couplings missed 83 measured ones of various elements, three of them Sb's, by 10% in the median."}, "notes": ["The parameters are for atoms at rest. Velocities are for the γ ray of 37.13 keV. The coupling is eQVzz, for the ground level's tabulated quadrupole moment Q of −543 mb (Stone, IAEA, INDC(NDS)-0833, 2021).", "The isomer shift is against InSb, from the density at the nucleus by a straight line that is fitted to the measured shifts of 16 sites. In our tests that line put InSb itself at +0.47 mm/s, and not at zero. How well it ranks similar crystals hasn't been tested.", "Spin–orbit coupling is left out, which can move the gradients at and beside Sb. In our tests it moved some heavy elements' by next to nothing, and Bi's in Bi₂Se₃ by over half."], "values": {"sites": {"Sb": {"isomer_shift_mm_per_s": -5.56, "quadrupole_coupling_mm_per_s": 11.39, "Vzz_1e21_V_per_m2": -26.0, "asymmetry": 0.45, "Vzz_axis": "along a"}}}, "structure": {"cell": {"a": 4.215, "b": 5.366, "c": 17.257}, "sites": [["Ba", "4i", 0, 0, 0.3521], ["Sb", "2a", 0, 0, 0], ["Se", "2d", 0.5, 0, 0.5], ["Se", "4i", 0, 0, 0.165]], "relaxed_in": "r²SCAN+rVV10", "starting_structure": "a calculated one from the Alexandria database"}, "ground_state": {"method": "r²SCAN+rVV10", "program": "dft", "energy_above_hull_meV_per_atom": 99, "magnetic_order": "none"}, "notes_on_the_results": {"notes": ["By Löwdin's projections, Sb's valence shell holds 1.85 s and 2.73 p electrons, of which the p orbital along the axis of Vzz holds 1.17 electrons, and the two across it 0.78 each on average. These counts move charge from anions to cations, so they compare only between sites with like neighbours, and to about 0.03 electron. In our tests such counts followed large changes of a gradient, but not always those of about 10%. In a few test crystals an s electron was worth about −19 mm/s of shift, and a p electron +1."]}, "run_times": {"this_property": ["r²SCAN+rVV10 single point with electric field gradients, 2 runs (6 atoms): 20 s (2,160 k-points) and 22 s (960 k-points) on 16 vCPUs (Intel Xeon).", "r²SCAN+rVV10 single point (6 atoms, 480 k-points): 41 s on 4 vCPUs (Intel Xeon).", "Together these used 14 vCPU-minutes."]}}